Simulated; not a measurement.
{"material": "amorphous SiO₂/largely crystalline HfO₂ with an oxide layer of 50% Ba and 50% Li", "family": "dipole layers between amorphous silica and largely crystalline hafnia", "design": {"dopant": "Li", "codopant": "Ba", "share": 50}, "added_cations_1e14_per_cm2": {"Ba": 3.63, "Li": 3.63}, "method": "Learned potentials made this structure. NEP89 quenched the two films, and PET-MAD relaxed them, and then, with every mass set to 25 u, melted the middle of the stack at 5000 K, held it at 3200 K for 4.5 ps, cooled it to 1400 K in 9 ps and then to 100 K, and relaxed it. r²SCAN at 500 eV (PAW, Γ point, dipole correction) then relaxed it for up to 12 steps, towards 0.12 eV/Å. Atoms tagged 0 stayed where the potentials put them, and those tagged 2 moved as one body. The undoped stacks' and crystalline oxides' values were calculated beforehand in the DFT code, with the same PAW files. A threshold shift is the vacuum step of a blank, which is the same stack with a layer of HfO₂, less this stack's.", "check_against_measurements": "This method missed its check: for six elements, differences between mean shifts were 0.32 V off, where 0.25 was allowed and predicting no change gives 0.44. That supports a large change's direction, and not its size. The other quantities are unchecked. No measured shift was compared for Ba. No measured shift was compared for Li.", "limits": "There is no silicon channel, gate metal or fixed charge, and the layer was put at the interface by hand. The potentials have no explicit long-range electrostatics. PET-MAD's energies favour large dipoles more than r²SCAN's do, so it probably exaggerates differences between layers. The slab's free faces can set its gap. The melt's height is fixed by an assumed volume for each oxide, which the added thickness mostly repeats.", "note": "This is one small glass. Its step scatters from glass to glass by 0.6 to 1.2 V, depending on the layer, so only the mean of many is a prediction. A state's shares are as the DFT code divides it among the atoms, and another division would give other shares.", "zero_of_the_shifts": "The blank only adds HfO₂ to HfO₂, which should shift nothing, yet its vacuum step lies 0.26 ± 0.05 V from that of the stack with no layer, for an unknown cause. So the zero of these shifts is unsure by about that much, and those from the blank were mostly more negative than the measured ones.", "threshold_shift_of_all_cells_V": {"mean": -1.158, "standard_error": 0.077, "cells": 126, "mean_from_the_stack_with_no_layer": -0.893}, "r2SCAN": {"vacuum_step_hafnia_less_silica_eV": 0.447, "slab_gap_eV": 3.549, "highest_filled_state_shares": {"O": 0.95, "Si": 0.0, "Hf": 0.05, "Ba": 0.0, "Li": 0.0}, "lowest_empty_state_shares": {"O": 0.65, "Si": 0.33, "Hf": 0.0, "Ba": 0.0, "Li": 0.02}, "threshold_shift_V": -2.269, "largest_force_left_eV_per_angstrom": 0.097, "dopants": {"Ba": {"effective_coordination_number": 5.55, "oxygen_bond_angstrom": 2.731, "share_of_its_oxygens_on_Si": 0.65, "share_of_its_oxygens_on_Hf": 0.5}, "Li": {"effective_coordination_number": 2.28, "oxygen_bond_angstrom": 1.887, "share_of_its_oxygens_on_Si": 1.0, "share_of_its_oxygens_on_Hf": 0.0}}, "Si_O_Si_bridges": 42, "oxygens_on_one_Si": 12, "O_O_bonds": 0}, "structure_from_the_learned_potentials": {"cell_angstrom": [10.5, 10.5, 28.0], "elements": "O O Si O O O O O O Si Si Si Si O O Si O Si O O O Si Si O O Si O O Si O O O O Si O Si Si O O Si O O O O O O O O Si O O O Si O O O O Si Si Si Si O Si Si O O O O O Si O O Hf O O Hf O Hf Hf O O O Hf Hf O O Hf O Hf O Hf O O O Hf O Hf O O O O O Hf O O O O O O O O O O O O O O O O Hf O O Hf Hf O O O Hf O O Hf Hf O O O Hf O O Hf Hf O Hf Hf Hf Ba Li O Ba Li O O O Ba O Li O Li Ba", "tags": "11001001010010001110111011101010100111100110100101100101011000010011101021212121212121112222221211111221222211121111211111121122221122221221212211111111111111", "positions_angstrom": [[0.223, 1.827, 12.692], [4.279, 8.499, 9.675], [0.344, 5.976, 6.0], [9.718, 9.804, 5.188], [3.802, 4.208, 10.024], [4.152, 6.838, 7.687], [7.251, 0.693, 5.073], [6.442, 6.108, 11.177], [0.529, 8.757, 7.307], [8.346, 9.563, 10.473], [0.458, 9.596, 8.679], [3.5, 6.407, 6.26], [4.911, 7.108, 14.566], [6.832, 5.11, 6.55], [0.654, 3.058, 7.731], [5.507, 4.121, 6.418], [7.163, 10.271, 9.555], [1.58, 6.308, 11.544], [7.878, 5.597, 8.932], [6.113, 8.684, 7.692], [9.775, 2.049, 10.078], [5.065, 3.305, 9.49], [6.872, 7.22, 12.314], [4.323, 5.068, 5.803], [1.962, 9.968, 14.799], [2.146, 8.651, 15.687], [5.45, 7.668, 13.081], [5.189, 3.599, 7.926], [0.538, 2.111, 9.083], [5.562, 2.706, 5.546], [0.588, 6.573, 12.761], [8.28, 10.356, 7.276], [3.27, 10.3, 11.265], [6.818, 10.139, 7.959], [4.544, 0.043, 5.156], [9.499, 1.652, 11.708], [2.669, 3.522, 11.047], [7.638, 8.411, 11.386], [9.571, 9.129, 9.467], [5.759, 1.071, 5.71], [3.595, 9.379, 7.307], [1.681, 9.125, 9.613], [4.73, 1.755, 9.884], [9.48, 6.137, 6.929], [1.731, 2.716, 9.998], [8.721, 3.647, 7.28], [3.735, 7.748, 5.298], [0.77, 7.726, 15.662], [0.486, 8.895, 5.673], [8.779, 4.843, 11.213], [7.914, 6.76, 13.423], [1.92, 6.02, 6.477], [4.563, 8.34, 8.111], [5.46, 0.846, 12.262], [1.916, 9.595, 5.228], [6.465, 3.687, 10.21], [0.292, 7.362, 5.103], [2.953, 8.868, 10.569], [4.218, 1.128, 11.345], [8.717, 0.44, 5.804], [3.476, 9.358, 5.678], [0.119, 4.393, 5.521], [10.071, 3.192, 6.515], [7.427, 5.028, 10.449], [9.642, 1.796, 5.803], [0.574, 0.648, 8.303], [2.665, 7.596, 11.528], [6.963, 8.539, 18.859], [3.343, 2.383, 11.984], [8.234, 5.179, 7.417], [9.064, 0.015, 11.569], [5.866, 0.78, 7.306], [6.711, 6.033, 21.401], [8.6, 8.331, 16.964], [4.962, 7.147, 21.11], [4.806, 5.336, 18.606], [6.709, 4.66, 22.873], [6.687, 1.665, 17.386], [1.463, 3.37, 22.501], [4.938, 7.441, 18.186], [3.212, 4.661, 22.872], [6.708, 0.505, 19.213], [8.462, 8.62, 22.497], [3.399, 1.784, 17.672], [1.464, 9.875, 20.914], [6.059, 5.278, 16.9], [8.634, 4.65, 18.817], [10.396, 3.462, 18.706], [3.21, 6.033, 21.398], [3.211, 9.91, 22.873], [10.212, 0.787, 21.397], [10.212, 4.663, 22.874], [3.212, 2.22, 22.927], [6.712, 7.47, 22.926], [1.418, 9.995, 18.746], [1.463, 4.624, 20.917], [6.903, 7.13, 17.281], [10.24, 5.956, 19.276], [5.19, 2.958, 17.952], [8.096, 2.989, 17.882], [5.042, 0.228, 17.218], [8.46, 4.625, 20.918], [8.462, 3.369, 22.5], [2.389, 8.916, 17.294], [10.212, 2.222, 22.925], [3.211, 7.469, 22.923], [4.962, 1.898, 21.11], [10.212, 7.473, 22.925], [8.623, 5.839, 17.176], [10.424, 8.61, 18.708], [1.17, 6.061, 10.014], [8.46, 9.874, 20.913], [1.422, 1.042, 17.431], [10.154, 0.583, 19.241], [10.369, 2.721, 15.634], [3.324, 0.225, 19.221], [8.461, 7.149, 21.109], [5.982, 7.742, 15.605], [6.83, 5.726, 19.256], [4.957, 3.93, 15.898], [8.493, 0.554, 17.116], [2.228, 4.776, 11.972], [10.03, 2.004, 17.375], [6.711, 0.784, 21.4], [2.685, 3.026, 18.942], [3.507, 4.799, 17.119], [10.211, 9.913, 22.866], [1.463, 8.62, 22.497], [4.961, 9.871, 20.916], [1.463, 1.901, 21.11], [8.603, 9.705, 18.641], [1.612, 4.658, 18.718], [4.963, 4.622, 20.915], [6.712, 2.22, 22.926], [6.712, 9.911, 22.872], [4.962, 8.617, 22.499], [3.056, 5.964, 19.376], [8.461, 1.901, 21.109], [3.211, 0.784, 21.401], [10.247, 7.072, 17.383], [1.461, 7.15, 21.108], [5.13, 9.433, 18.817], [10.211, 6.035, 21.401], [4.963, 3.369, 22.499], [9.773, 8.566, 13.654], [6.754, 1.788, 11.348], [0.921, 5.485, 17.041], [1.899, 5.107, 14.817], [0.856, 1.474, 14.406], [4.69, 5.479, 14.518], [8.165, 2.342, 12.226], [3.512, 2.434, 15.749], [4.57, 0.145, 14.518], [6.341, 2.46, 15.55], [2.69, 5.664, 9.031], [3.419, 7.763, 14.977], [9.9, 5.659, 10.025], [8.669, 4.105, 13.831]]}, "structure_after_r2SCAN": {"cell_angstrom": [10.5, 10.5, 28.0], "elements": "O O Si O O O O O O Si Si Si Si O O Si O Si O O O Si Si O O Si O O Si O O O O Si O Si Si O O Si O O O O O O O O Si O O O Si O O O O Si Si Si Si O Si Si O O O O O Si O O Hf O O Hf O Hf Hf O O O Hf Hf O O Hf O Hf O Hf O O O Hf O Hf O O O O O Hf O O O O O O O O O O O O O O O O Hf O O Hf Hf O O O Hf O O Hf Hf O O O Hf O O Hf Hf O Hf Hf Hf Ba Li O Ba Li O O O Ba O Li O Li Ba", "tags": "11001001010010001110111011101010100111100110100101100101011000010011101021212121212121112222221211111221222211121111211111121122221122221221212211111111111111", "positions_angstrom": [[0.406, 1.678, 12.571], [4.278, 8.487, 9.669], [0.344, 5.976, 6.0], [9.718, 9.804, 5.188], [3.792, 4.262, 10.006], [4.152, 6.838, 7.687], [7.251, 0.693, 5.073], [6.465, 6.127, 11.196], [0.529, 8.757, 7.307], [8.388, 9.595, 10.411], [0.458, 9.596, 8.679], [3.5, 6.407, 6.26], [5.598, 8.005, 14.45], [6.832, 5.11, 6.55], [0.654, 3.058, 7.731], [5.507, 4.121, 6.418], [7.167, 10.279, 9.543], [1.565, 6.367, 11.517], [7.789, 5.651, 8.884], [6.113, 8.684, 7.692], [9.777, 2.031, 10.078], [5.037, 3.329, 9.481], [7.072, 7.3, 12.186], [4.323, 5.068, 5.803], [2.904, 11.014, 14.65], [2.844, 9.601, 15.372], [5.9, 8.251, 12.839], [5.189, 3.599, 7.926], [0.541, 2.111, 9.083], [5.562, 2.706, 5.546], [0.573, 6.639, 12.727], [8.28, 10.356, 7.276], [3.333, 10.331, 11.233], [6.818, 10.139, 7.959], [4.544, 0.043, 5.156], [9.579, 1.627, 11.724], [2.668, 3.547, 11.024], [7.916, 8.252, 11.13], [9.587, 9.165, 9.408], [5.759, 1.071, 5.71], [3.595, 9.379, 7.307], [1.686, 9.15, 9.63], [4.625, 1.793, 9.78], [9.48, 6.137, 6.929], [1.738, 2.73, 9.982], [8.721, 3.647, 7.28], [3.735, 7.748, 5.298], [1.468, 8.726, 15.15], [0.486, 8.895, 5.673], [8.832, 4.876, 11.053], [8.068, 6.788, 13.31], [1.92, 6.02, 6.477], [4.563, 8.34, 8.111], [5.616, 1.002, 12.04], [1.916, 9.595, 5.228], [6.445, 3.709, 10.218], [0.292, 7.362, 5.103], [2.976, 8.898, 10.577], [4.257, 1.166, 11.281], [8.717, 0.44, 5.804], [3.476, 9.358, 5.678], [0.119, 4.393, 5.521], [10.071, 3.192, 6.515], [7.42, 5.062, 10.409], [9.642, 1.796, 5.803], [0.574, 0.648, 8.303], [2.693, 7.625, 11.548], [7.956, 9.605, 18.655], [3.387, 2.427, 11.956], [8.234, 5.179, 7.417], [9.021, 0.031, 11.563], [5.866, 0.78, 7.306], [7.7, 7.165, 21.187], [9.524, 9.446, 16.665], [5.952, 8.278, 20.896], [5.789, 6.432, 18.445], [7.699, 5.792, 22.659], [7.678, 2.771, 17.214], [2.453, 4.501, 22.287], [5.893, 8.596, 17.936], [4.202, 5.792, 22.658], [7.717, 1.604, 19.019], [9.452, 9.752, 22.283], [4.354, 2.841, 17.559], [2.454, 11.007, 20.7], [6.973, 6.374, 16.705], [9.659, 5.788, 18.579], [11.416, 4.604, 18.371], [4.2, 7.165, 21.184], [4.201, 11.042, 22.659], [11.201, 1.918, 21.183], [11.201, 5.795, 22.66], [4.202, 3.351, 22.714], [7.702, 8.601, 22.712], [2.304, 11.033, 18.549], [2.453, 5.756, 20.703], [7.846, 8.215, 17.06], [11.253, 7.063, 19.056], [6.171, 4.025, 17.798], [9.089, 4.106, 17.67], [6.045, 1.302, 17.07], [9.45, 5.756, 20.704], [9.452, 4.501, 22.287], [2.776, 9.705, 17.038], [11.202, 3.353, 22.711], [4.2, 8.601, 22.71], [5.952, 3.03, 20.896], [11.202, 8.604, 22.711], [9.626, 6.987, 16.955], [11.236, 9.702, 18.63], [1.156, 6.171, 9.981], [9.45, 11.006, 20.699], [2.404, 2.069, 17.241], [11.122, 1.705, 19.019], [11.342, 3.677, 15.363], [4.261, 1.198, 18.964], [9.451, 8.281, 20.895], [6.863, 8.678, 15.268], [7.822, 6.86, 19.018], [5.87, 4.963, 15.782], [9.462, 1.666, 16.907], [2.197, 4.814, 11.922], [11.021, 3.068, 17.159], [7.701, 1.916, 21.186], [3.638, 4.085, 18.807], [4.438, 5.807, 17.057], [11.201, 11.044, 22.653], [2.452, 9.751, 22.283], [5.951, 11.003, 20.702], [2.453, 3.033, 20.896], [9.528, 10.822, 18.452], [2.634, 5.789, 18.504], [5.952, 5.754, 20.701], [7.702, 3.351, 22.712], [7.702, 11.042, 22.658], [5.952, 9.749, 22.285], [4.057, 7.118, 19.175], [9.451, 3.032, 20.895], [4.201, 1.916, 21.187], [11.276, 8.274, 17.148], [2.451, 8.281, 20.894], [6.136, 10.519, 18.653], [11.2, 7.167, 21.187], [5.952, 4.5, 22.285], [9.759, 8.76, 13.716], [6.915, 2.09, 11.355], [1.958, 6.694, 16.836], [2.576, 5.668, 14.708], [1.622, 1.768, 13.988], [5.292, 6.395, 14.475], [8.346, 2.402, 12.35], [4.43, 3.485, 15.635], [5.461, 1.155, 14.515], [7.274, 3.512, 15.363], [2.703, 5.738, 9.046], [4.219, 8.782, 14.897], [9.828, 6.037, 10.015], [9.314, 4.426, 13.621]]}, "run_times": ["melt and quench of 2 cells with the learned potential PET-MAD, 64 runs (158 atoms): 1,966 to 4,964 s each on 4 vCPUs (AMD EPYC, Intel Xeon).", "r²SCAN relaxation, 126 runs (158 atoms): 101 to 1,729 s each on 16 vCPUs (AMD EPYC, Intel Xeon).", "HSE06 single point, 4 runs (158 atoms): 410 to 620 s each on 16 vCPUs (AMD EPYC)."]}